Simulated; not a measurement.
{"material": "amorphous SiO₂/largely crystalline HfO₂ with an oxide layer of 50% Ce and 50% W", "family": "dipole layers between amorphous silica and largely crystalline hafnia", "design": {"dopant": "Ce", "codopant": "W", "share": 50}, "added_cations_1e14_per_cm2": {"Ce": 3.63, "W": 3.63}, "method": "Learned potentials made this structure. NEP89 quenched the two films, and PET-MAD relaxed them, and then, with every mass set to 25 u, melted the middle of the stack at 5000 K, held it at 3200 K for 4.5 ps, cooled it to 1400 K in 9 ps and then to 100 K, and relaxed it. r²SCAN at 500 eV (PAW, Γ point, dipole correction) then relaxed it for up to 12 steps, towards 0.12 eV/Å. Atoms tagged 0 stayed where the potentials put them, and those tagged 2 moved as one body. The undoped stacks' and crystalline oxides' values were calculated beforehand in the DFT code, with the same PAW files. A threshold shift is the vacuum step of a blank, which is the same stack with a layer of HfO₂, less this stack's.", "check_against_measurements": "This method missed its check: for six elements, differences between mean shifts were 0.32 V off, where 0.25 was allowed and predicting no change gives 0.44. That supports a large change's direction, and not its size. The other quantities are unchecked. No measured shift was compared for Ce. No measured shift was compared for W.", "limits": "There is no silicon channel, gate metal or fixed charge, and the layer was put at the interface by hand. The potentials have no explicit long-range electrostatics. PET-MAD's energies favour large dipoles more than r²SCAN's do, so it probably exaggerates differences between layers. The slab's free faces can set its gap. The melt's height is fixed by an assumed volume for each oxide, which the added thickness mostly repeats.", "note": "This is one small glass. Its step scatters from glass to glass by 0.6 to 1.2 V, depending on the layer, so only the mean of many is a prediction. A state's shares are as the DFT code divides it among the atoms, and another division would give other shares.", "zero_of_the_shifts": "The blank only adds HfO₂ to HfO₂, which should shift nothing, yet its vacuum step lies 0.26 ± 0.05 V from that of the stack with no layer, for an unknown cause. So the zero of these shifts is unsure by about that much, and those from the blank were mostly more negative than the measured ones.", "threshold_shift_of_all_cells_V": {"mean": -0.465, "standard_error": 0.059, "cells": 124, "mean_from_the_stack_with_no_layer": -0.196}, "r2SCAN": {"vacuum_step_hafnia_less_silica_eV": -0.922, "slab_gap_eV": 1.445, "highest_filled_state_shares": {"O": 0.95, "Si": 0.0, "Hf": 0.05, "W": 0.0, "Ce": 0.0}, "lowest_empty_state_shares": {"O": 0.03, "Si": 0.0, "Hf": 0.0, "W": 0.0, "Ce": 0.96}, "threshold_shift_V": -0.939, "largest_force_left_eV_per_angstrom": 0.101, "dopants": {"Ce": {"effective_coordination_number": 3.7, "oxygen_bond_angstrom": 2.137, "share_of_its_oxygens_on_Si": 0.67, "share_of_its_oxygens_on_Hf": 0.07}, "W": {"effective_coordination_number": 3.95, "oxygen_bond_angstrom": 1.791, "share_of_its_oxygens_on_Si": 0.29, "share_of_its_oxygens_on_Hf": 0.29}}, "Si_O_Si_bridges": 41, "oxygens_on_one_Si": 14, "O_O_bonds": 0}, "structure_from_the_learned_potentials": {"cell_angstrom": [10.5, 10.5, 30.0], "elements": "O O O O Si O Si O O O O O Si O O Si Si Si O Si Si O O O Si O Si O O Si O O O Si O O O O O Si Si O O Si O O O O O Si Si O O O O O O Si Si O Si O O O Si Si O O Si O O Si O Hf Hf O O O O O O O O O O O O Hf O O Hf Hf O O O Hf Hf O O Hf O Hf Hf O Hf Hf Hf Hf O O Hf O Hf O O O O O O O O O O Hf O O O O Hf Hf Hf Hf O O O O Hf O Hf O O Hf O O O O W O W Ce O O W O O O O O O O O O O O O O O Ce O Ce W Ce", "tags": "0100111100100001010001101111000100100000111011001000101111110001101011012121122222111221122212221112111211211122221211112111212221121222222121111111111111111111111111111111", "positions_angstrom": [[7.958, 3.794, 7.578], [6.243, 8.688, 9.977], [5.118, 6.359, 5.278], [9.864, 5.05, 6.027], [2.937, 9.604, 9.526], [0.8, 2.801, 9.665], [3.48, 4.292, 10.883], [4.601, 9.736, 14.25], [9.252, 0.925, 7.73], [0.346, 1.408, 5.596], [4.755, 3.505, 11.53], [6.62, 9.999, 7.592], [1.799, 3.466, 8.54], [5.679, 4.941, 7.367], [5.818, 0.955, 5.419], [0.422, 7.456, 11.896], [1.825, 1.175, 6.274], [4.819, 8.168, 14.224], [1.164, 7.209, 6.485], [4.845, 2.131, 5.97], [5.746, 4.946, 5.734], [6.47, 3.688, 9.652], [7.154, 2.569, 12.05], [1.703, 10.051, 6.28], [0.86, 1.343, 10.384], [3.238, 2.596, 16.744], [6.754, 9.952, 10.894], [6.78, 5.172, 11.93], [5.318, 7.782, 7.608], [0.31, 5.913, 7.059], [3.46, 8.271, 5.933], [2.228, 3.939, 11.848], [8.858, 8.914, 8.758], [5.643, 9.071, 8.541], [3.23, 8.55, 10.713], [2.117, 8.838, 8.358], [7.311, 4.863, 5.269], [4.976, 3.59, 5.218], [1.847, 2.175, 7.562], [2.095, 8.552, 6.76], [9.407, 7.494, 9.358], [0.2, 8.878, 12.684], [7.591, 0.462, 9.897], [9.296, 1.217, 6.1], [9.816, 6.429, 12.431], [3.162, 3.823, 9.348], [4.357, 10.012, 8.859], [9.771, 6.56, 8.084], [7.782, 9.376, 11.998], [6.4, 3.652, 8.051], [5.002, 7.804, 6.008], [8.697, 2.614, 5.524], [0.254, 7.703, 10.294], [8.28, 0.032, 5.55], [10.089, 0.401, 10.105], [5.758, 4.099, 17.329], [3.753, 5.891, 10.829], [8.91, 0.023, 9.035], [1.748, 2.727, 12.82], [1.924, 6.99, 12.32], [6.719, 10.214, 5.955], [3.318, 1.574, 5.696], [5.481, 2.404, 7.48], [9.878, 0.112, 14.433], [10.105, 9.055, 14.187], [8.514, 4.124, 6.082], [2.187, 0.444, 10.075], [6.064, 8.851, 5.33], [6.377, 3.755, 11.271], [5.493, 0.226, 11.508], [1.253, 4.799, 7.791], [3.372, 7.241, 11.634], [6.169, 2.448, 22.958], [8.553, 9.476, 20.673], [7.634, 2.445, 24.351], [6.189, 7.798, 17.222], [10.047, 4.11, 21.044], [0.916, 5.948, 22.962], [0.916, 9.452, 22.958], [0.919, 2.451, 22.968], [8.892, 9.461, 22.761], [3.68, 7.702, 24.717], [4.665, 2.485, 19.128], [6.316, 7.609, 14.559], [1.824, 2.386, 19.139], [6.486, 4.193, 24.78], [3.643, 9.462, 22.762], [0.754, 0.659, 19.408], [2.26, 4.473, 20.337], [3.678, 4.2, 24.728], [5.056, 7.696, 23.252], [7.639, 5.945, 24.35], [5.36, 2.651, 14.999], [1.241, 7.7, 24.77], [8.894, 2.449, 22.769], [5.05, 0.698, 23.25], [6.062, 4.278, 19.378], [7.922, 9.8, 16.405], [4.795, 7.728, 21.115], [10.3, 0.701, 23.253], [4.736, 0.736, 21.082], [6.074, 7.73, 19.32], [3.355, 9.453, 20.604], [6.492, 7.696, 24.776], [3.553, 5.979, 20.702], [5.958, 0.672, 19.416], [7.639, 9.45, 24.347], [3.312, 2.477, 20.588], [2.261, 0.704, 20.895], [2.253, 7.54, 20.583], [2.388, 5.948, 24.347], [6.166, 9.447, 22.962], [2.387, 2.449, 24.356], [8.926, 4.2, 24.724], [4.714, 9.439, 19.169], [1.235, 0.698, 24.78], [9.778, 2.392, 19.091], [4.757, 6.003, 19.143], [1.751, 7.146, 17.567], [7.29, 5.933, 19.099], [8.926, 0.697, 24.726], [7.519, 7.696, 20.828], [4.766, 4.197, 21.1], [8.677, 5.954, 20.608], [6.483, 0.698, 24.776], [10.039, 7.728, 21.115], [3.677, 0.701, 24.724], [1.238, 4.202, 24.782], [10.304, 7.701, 23.249], [8.527, 2.431, 20.693], [0.656, 7.845, 19.37], [10.302, 4.197, 23.256], [7.431, 0.712, 20.955], [8.893, 5.951, 22.765], [8.931, 7.702, 24.718], [3.646, 5.946, 22.764], [2.388, 9.453, 24.346], [3.644, 2.453, 22.77], [5.051, 4.194, 23.256], [10.266, 5.964, 19.225], [6.167, 5.944, 22.965], [0.574, 4.017, 19.242], [8.825, 7.235, 16.905], [0.81, 3.375, 13.982], [7.234, 2.396, 19.045], [0.073, 0.712, 17.363], [10.272, 4.032, 15.394], [0.695, 1.749, 11.976], [1.949, 7.204, 15.826], [5.028, 1.213, 13.335], [9.243, 5.312, 14.938], [7.208, 9.548, 19.106], [7.575, 8.097, 16.102], [5.819, 1.03, 17.287], [10.014, 0.702, 21.083], [4.51, 7.487, 12.764], [2.956, 1.845, 13.333], [7.132, 0.774, 14.066], [0.823, 8.477, 15.202], [9.078, 2.672, 15.372], [3.67, 7.495, 15.285], [7.512, 4.208, 20.885], [8.253, 6.875, 10.276], [8.772, 8.163, 14.38], [0.236, 4.126, 17.132], [9.886, 9.413, 19.158], [1.453, 5.658, 15.245], [7.755, 6.994, 12.344], [1.907, 9.506, 19.093], [8.738, 1.228, 17.138], [4.959, 2.575, 16.751], [8.649, 1.193, 12.97]]}, "structure_after_r2SCAN": {"cell_angstrom": [10.5, 10.5, 30.0], "elements": "O O O O Si O Si O O O O O Si O O Si Si Si O Si Si O O O Si O Si O O Si O O O Si O O O O O Si Si O O Si O O O O O Si Si O O O O O O Si Si O Si O O O Si Si O O Si O O Si O Hf Hf O O O O O O O O O O O O Hf O O Hf Hf O O O Hf Hf O O Hf O Hf Hf O Hf Hf Hf Hf O O Hf O Hf O O O O O O O O O O Hf O O O O Hf Hf Hf Hf O O O O Hf O Hf O O Hf O O O O W O W Ce O O W O O O O O O O O O O O O O O Ce O Ce W Ce", "tags": "0100111100100001010001101111000100100000111011001000101111110001101011012121122222111221122212221112111211211122221211112111212221121222222121111111111111111111111111111111", "positions_angstrom": [[7.958, 3.794, 7.578], [6.247, 8.694, 9.975], [5.118, 6.359, 5.278], [9.864, 5.05, 6.027], [2.939, 9.602, 9.525], [0.796, 2.788, 9.653], [3.456, 4.279, 10.884], [4.588, 9.693, 14.262], [9.252, 0.925, 7.73], [0.346, 1.408, 5.596], [4.731, 3.492, 11.52], [6.62, 9.999, 7.592], [1.799, 3.466, 8.54], [5.679, 4.941, 7.367], [5.818, 0.955, 5.419], [0.424, 7.446, 11.873], [1.825, 1.175, 6.274], [4.77, 8.121, 14.223], [1.164, 7.209, 6.485], [4.845, 2.131, 5.97], [5.746, 4.946, 5.734], [6.468, 3.689, 9.649], [7.137, 2.583, 12.041], [1.703, 10.051, 6.28], [0.852, 1.335, 10.38], [2.933, 2.658, 16.533], [6.739, 9.957, 10.899], [6.733, 5.175, 11.92], [5.318, 7.782, 7.608], [0.31, 5.913, 7.059], [3.46, 8.271, 5.933], [2.204, 3.924, 11.839], [8.858, 8.914, 8.758], [5.643, 9.071, 8.541], [3.234, 8.539, 10.699], [2.117, 8.838, 8.358], [7.311, 4.863, 5.269], [4.976, 3.59, 5.218], [1.847, 2.175, 7.562], [2.095, 8.552, 6.76], [9.412, 7.494, 9.359], [0.134, 8.866, 12.633], [7.59, 0.461, 9.9], [9.296, 1.217, 6.1], [9.849, 6.393, 12.41], [3.161, 3.812, 9.345], [4.357, 10.012, 8.859], [9.771, 6.56, 8.084], [7.759, 9.408, 12.022], [6.4, 3.652, 8.051], [5.002, 7.804, 6.008], [8.697, 2.614, 5.524], [0.274, 7.683, 10.271], [8.28, 0.032, 5.55], [10.083, 0.393, 10.1], [5.362, 4.259, 17.23], [3.721, 5.878, 10.819], [8.904, 0.021, 9.033], [1.702, 2.724, 12.823], [1.92, 7.015, 12.328], [6.719, 10.214, 5.955], [3.318, 1.574, 5.696], [5.481, 2.404, 7.48], [9.84, 0.139, 14.342], [10.063, 9.076, 14.138], [8.514, 4.124, 6.082], [2.183, 0.438, 10.077], [6.064, 8.851, 5.33], [6.347, 3.754, 11.264], [5.491, 0.245, 11.514], [1.253, 4.799, 7.791], [3.36, 7.232, 11.625], [5.782, 2.587, 22.841], [8.208, 9.619, 20.555], [7.246, 2.585, 24.234], [6.044, 7.897, 17.136], [9.681, 4.235, 20.927], [0.528, 6.088, 22.844], [0.529, 9.592, 22.841], [0.531, 2.591, 22.851], [8.504, 9.601, 22.643], [3.292, 7.841, 24.6], [4.303, 2.599, 18.964], [6.278, 7.563, 14.534], [1.478, 2.516, 19.019], [6.099, 4.333, 24.663], [3.256, 9.602, 22.644], [0.41, 0.789, 19.304], [1.905, 4.611, 20.206], [3.291, 4.339, 24.61], [4.668, 7.836, 23.134], [7.251, 6.084, 24.232], [5.196, 2.735, 14.956], [0.854, 7.84, 24.653], [8.507, 2.588, 22.652], [4.662, 0.838, 23.133], [5.71, 4.426, 19.272], [7.824, 9.837, 16.361], [4.424, 7.868, 21.001], [9.913, 0.84, 23.136], [4.365, 0.884, 20.952], [5.738, 7.868, 19.224], [2.996, 9.573, 20.478], [6.104, 7.835, 24.659], [3.19, 6.118, 20.587], [5.612, 0.801, 19.31], [7.251, 9.589, 24.23], [2.962, 2.605, 20.457], [1.9, 0.83, 20.77], [1.888, 7.668, 20.454], [2.001, 6.088, 24.23], [5.778, 9.587, 22.844], [1.999, 2.589, 24.238], [8.538, 4.339, 24.607], [4.367, 9.564, 19.05], [0.847, 0.838, 24.662], [9.424, 2.514, 18.965], [4.418, 6.156, 19.038], [1.598, 7.193, 17.515], [6.957, 6.057, 18.99], [8.538, 0.837, 24.608], [7.162, 7.83, 20.717], [4.396, 4.323, 20.966], [8.329, 6.084, 20.494], [6.096, 0.838, 24.659], [9.68, 7.875, 20.98], [3.289, 0.84, 24.606], [0.85, 4.342, 24.665], [9.916, 7.84, 23.131], [8.168, 2.572, 20.577], [0.297, 7.972, 19.24], [9.915, 4.337, 23.139], [7.068, 0.86, 20.835], [8.506, 6.09, 22.647], [8.543, 7.842, 24.6], [3.258, 6.085, 22.647], [2.0, 9.592, 24.228], [3.256, 2.592, 22.652], [4.663, 4.334, 23.138], [9.932, 6.086, 19.125], [5.78, 6.083, 22.848], [0.224, 4.146, 19.139], [8.71, 7.279, 16.912], [0.736, 3.407, 13.937], [6.876, 2.551, 18.93], [-0.284, 0.867, 17.237], [10.105, 4.118, 15.257], [0.676, 1.735, 11.965], [1.857, 7.215, 15.782], [4.985, 1.193, 13.378], [9.03, 5.342, 14.73], [6.865, 9.69, 19.002], [7.477, 8.13, 16.071], [5.524, 1.124, 17.178], [9.65, 0.844, 20.967], [4.492, 7.467, 12.752], [2.909, 1.841, 13.338], [7.096, 0.832, 14.098], [0.791, 8.528, 15.15], [8.961, 2.719, 15.219], [3.598, 7.446, 15.254], [7.147, 4.345, 20.784], [8.273, 6.895, 10.308], [8.741, 8.185, 14.377], [-0.065, 4.25, 17.016], [9.539, 9.558, 19.038], [1.265, 5.703, 15.182], [7.788, 6.945, 12.392], [1.554, 9.63, 18.964], [8.395, 1.372, 17.012], [4.648, 2.684, 16.682], [8.588, 1.151, 12.902]]}, "run_times": ["melt and quench of 2 cells with the learned potential PET-MAD, 64 runs (172 atoms): 3,196 to 5,453 s each on 4 vCPUs (AMD EPYC).", "r²SCAN relaxation, 128 runs (172 atoms): 432 to 8,788 s each on 16 vCPUs (AMD EPYC, Intel Xeon).", "HSE06 single point, 4 runs (172 atoms): 599 to 1,943 s each on 16 vCPUs (AMD EPYC, Intel Xeon)."]}